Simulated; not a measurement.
{"formula": "Tl2CdBr2F2", "space_group": "I4/mmm", "property": "spin–orbit splittings at the band edges", "method": {"name": "r²SCAN with spin–orbit coupling", "program": "dft", "known_error": "In our tests on 11 semiconductors with no atom heavier than tellurium, r²SCAN's split-off energies were typically 5% under the measured ones (in Carrier and Wei, arXiv:cond-mat/0403409), while its gaps are usually too narrow, and its spin splittings have had only one test against measurement (Sakano et al., arXiv:1205.3005)."}, "notes": ["The bands, and so the gap, were made self-consistent with spin–orbit coupling, with no atom moved.", "The crystal has an inversion, which with time reversal keeps every level twofold, so no band's spins are split.", "Coordinates of k are in the reciprocal axes of the conventional cell.", "The remaining notes are on the crystal's structure and ground state.", "Without spin–orbit coupling, the gap in r²SCAN+rVV10 of a halide of Tl or Pb is typically about 10% too narrow.", "With spin–orbit coupling a gap in r²SCAN+rVV10 is usually too narrow, so it needn't be nearer the real one than the gap without."], "values": {"r²SCAN_gap_without_the_coupling_eV": 2.48, "r²SCAN_gap_with_the_coupling_eV": 2.38, "valence_top_at": "near k = (0.46, 0, 0.96)", "conduction_bottom_at": "zone-boundary point k = (0, 0, 1)", "valence_spin_splitting_meV": 0, "valence_spin_splitting_coefficient_α_eV_Å": 0, "conduction_spin_splitting_meV": 0, "conduction_spin_splitting_coefficient_α_eV_Å": 0}, "structure": {"cell": {"a": 4.557, "c": 16.041}, "sites": [["Tl", "4e", 0, 0, 0.3788], ["Cd", "2a", 0, 0, 0], ["Br", "4e", 0, 0, 0.1687], ["F", "4c", 0, 0.5, 0]], "relaxed_in": "r²SCAN+rVV10", "starting_structure": "a calculated one from the Alexandria database"}, "ground_state": {"method": "r²SCAN+rVV10", "program": "dft", "energy_above_hull_meV_per_atom": 22, "magnetic_order": "none"}, "notes_on_the_results": {"notes": ["Without the coupling, neither edge is a threefold level that lies clear of the other bands, so no split-off energy is given."]}, "run_times": {"this_property": ["r²SCAN single point, 2 runs (7 atoms): 8 s (75 k-points) and 10 s (243 k-points) on 4 vCPUs (Intel Xeon).", "r²SCAN single point with band energies, 5 runs (7 atoms, 75 k-points): from 6 s to 12 s (both of those: bands at 15 k-points) on 4 vCPUs (Intel Xeon), summing to 50 s.", "r²SCAN+SOC single point with band energies (7 atoms, 75 k-points, with a search for the band edges over many further k-points): 8 s on 16 vCPUs (Intel Xeon).", "Together these used 6.7 vCPU-minutes."]}}